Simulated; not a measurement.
{"formula": "KLi3Pa4O12", "space_group": "Im-3", "property": "spin–orbit splittings at the band edges", "method": {"name": "r²SCAN with spin–orbit coupling", "program": "dft", "known_error": "In our tests on 11 semiconductors with no atom heavier than tellurium, r²SCAN's split-off energies were typically 5% under the measured ones (in Carrier and Wei, arXiv:cond-mat/0403409), while its gaps are usually too narrow, and its spin splittings have had only one test against measurement (Sakano et al., arXiv:1205.3005)."}, "notes": ["The bands, and so the gap, were made self-consistent with spin–orbit coupling, with no atom moved.", "The crystal has an inversion, which with time reversal keeps every level twofold, so no band's spins are split.", "The remaining notes are on the crystal's structure and ground state.", "Few compounds of Pa have been made, so a missing competing phase is likelier than usual.", "Where empty 5f levels set the gap, that in r²SCAN can be far narrower than a hybrid functional's, and we haven't tested it against measurement.", "With spin–orbit coupling a gap in r²SCAN is usually too narrow, so it needn't be nearer the real one than the gap without."], "caution": "Some of these results are doubtful; see the notes after them.", "values": {"r²SCAN_gap_without_the_coupling_eV": 3.54, "r²SCAN_gap_with_the_coupling_eV": 2.99, "valence_top_at": "Γ", "conduction_bottom_at": "H", "valence_spin_splitting_meV": 0, "valence_spin_splitting_coefficient_α_eV_Å": 0, "conduction_spin_splitting_meV": 0, "conduction_spin_splitting_coefficient_α_eV_Å": 0}, "structure": {"cell": {"a": 8.201}, "sites": [["K", "2a", 0, 0, 0], ["Li", "6b", 0, 0.5, 0.5], ["Pa", "8c", 0.25, 0.25, 0.25], ["O", "24g", 0, 0.1788, 0.3074]], "relaxed_in": "r²SCAN", "starting_structure": "a calculated one from the Alexandria database"}, "ground_state": {"method": "r²SCAN", "program": "dft", "energy_above_hull_meV_per_atom": 74, "magnetic_order": "none"}, "notes_on_the_results": {"notes": ["Without the coupling, the valence edge at Γ is a threefold level. With it, the second pair of levels there lies under 1 meV lower than the first, and the third 809 meV lower. The closest fit to one threefold level has a split-off energy of 809 meV. That doesn't count as a value, since without the coupling another level lies 424 meV lower, and the coupling here may be strong enough to mingle the two.", "Without the coupling, the conduction edge isn't a threefold level that lies clear of the other bands, so it gets no split-off energy."]}, "run_times": {"this_property": ["r²SCAN+SOC single point with band energies (20 atoms, 32 k-points, with a search for the band edges over many further k-points): 16 s on 16 vCPUs (Intel Xeon)."]}}